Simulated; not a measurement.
{"formula": "HfFeZn11", "space_group": "C2/m", "property": "plasma frequency and Fermi velocity", "method": {"name": "r²SCAN", "program": "The DFT code and BoltzTraP2 26.3.1", "known_error": "In our tests on 28 metals, its plasma frequencies missed the measured ones by 13% in the median and were mostly too high, most of all in the magnets Fe and FeSn, at 1.7 and 2.6 times the measured."}, "notes": ["BoltzTraP2 interpolated the bands from 3301 irreducible k-points. The sums over the Fermi surface are at 300 K, without spin–orbit coupling. The plasma frequency is Drude's, unscreened. All electrons are taken to have one mean free path λ, which isn't calculated. Correlations that make electrons heavier are left out.", "These are the figures of the magnetic order that is given, and can change much with that order.", "The remaining notes are on the crystal's structure and ground state.", "r²SCAN puts the magnetic metals Cr, Fe and Co too low in energy beside many of their compounds, so one that has been made can seem unstable, most of all where that element is among its competing phases.", "r²SCAN can give a metal moments that are too large, or that the real one lacks, and can choose the wrong order."], "values": {"plasma_frequency_eV": 2.97, "rms_fermi_velocity_1e5_m_per_s": 4.12, "resistivity_times_mean_free_path_1e-16_ohm_m2": 25.1, "lowest_plasma_frequency_eV": 2.43, "highest_plasma_frequency_eV": 3.75, "resistivity_times_mean_free_path_along_best_axis_1e-16_ohm_m2": 17.1, "resistivity_times_mean_free_path_along_worst_axis_1e-16_ohm_m2": 34.1}, "structure": {"cell": {"a": 5.055, "b": 12.295, "c": 6.464, "beta": 111.77}, "sites": [["Hf", "2a", 0, 0, 0], ["Fe", "2c", 0, 0, 0.5], ["Zn", "2d", 0, 0.5, 0.5], ["Zn", "4e", 0.25, 0.25, 0], ["Zn", "8j", 0.1081, 0.3943, 0.2127], ["Zn", "8j", 0.1601, 0.1715, 0.3553]], "relaxed_in": "r²SCAN", "starting_structure": "a calculated one from the Alexandria database"}, "ground_state": {"method": "r²SCAN", "program": "dft", "energy_above_hull_meV_per_atom": 35, "magnetic_order": "antiferromagnetic"}, "notes_on_the_results": {"notes": ["The plasma frequency is 3.75 eV at 6° from a, 2.56 at 6° from the normal to the ab plane and 2.43 along b, with a root mean square of 2.97. On their own k-mesh, these sums have 0.29 states per eV and atom at the Fermi level.", "The resistivity times λ is 17.1 × 10⁻¹⁶ Ω m² at 3° from a, 31.7 at 3° from the normal to the ab plane and 34.1 along b, with a harmonic mean of 25.1."]}, "run_times": {"this_property": ["r²SCAN single point with band energies, 14 runs (26 atoms, 240 k-points, spin-polarised): from 98 s (bands at 64 k-points) to 5.8 min (bands at 660 k-points) on 16 vCPUs (AMD EPYC), summing to 55 min.", "BoltzTraP2, band interpolation and Boltzmann transport, 4 runs (26 atoms, 16 bands): from 4 s (64 irreducible k-points) to 9 s (1,190 irreducible k-points) on 4 vCPUs, summing to 22 s.", "BoltzTraP2, band interpolation and Boltzmann transport (26 atoms, 16 bands, 3,301 irreducible k-points): 48 s on 32 vCPUs (AMD EPYC).", "Together these used 15 vCPU-hours."]}}